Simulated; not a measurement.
{"formula": "La2Mo2O7", "space_group": "Pnnm", "property": "electronic permittivity and Born charges", "method": {"name": "HSE06 perturbation theory, with the ions held, on the structure from r²SCAN+U (U = 2.7 eV on Mo), in its magnetic order and averaged over that order's domains", "program": "dft", "known_error": "In our tests of HSE06 on 15 magnetic insulators, beside four in which it gave no value or didn't finish, the electronic permittivity was typically 6% from the measured one, and no crystal's mean error was much over 10%, except in two compounds of Eu, whose values were 20 and 51% too high, but no tested crystal had a moment on a 4d or 5d metal."}, "notes": ["The indices and the reflectance, at normal incidence, hold well below the gap and above the vibrations, and the polarisability is by Clausius and Mossotti's relation. A single permittivity is a mean over directions, and the single index and the reflectance follow from the mean electronic permittivity. The principal indices are listed lowest first, and the birefringence is their spread.", "Tensors have x along a and y in the plane of a and b, and a Born tensor is that of the atom at its site's listed position, with a row for each direction of the field. An element's sites are numbered in the structure's order.", "The structure's stability wasn't tested in HSE06.", "The remaining notes are on the crystal's structure and ground state.", "A real form can lie above another if it is made at high pressure or temperature. DFT can also misrank two forms, as r²SCAN puts rutile above anatase, and hcp Co above bcc.", "The gap in r²SCAN+U may be too narrow, but a U on Mo or W can also open a gap in a crystal that is really a metal.", "r²SCAN+U can choose the wrong magnetic order, or give one to a crystal that really has none."], "caution": "Some of these results are doubtful; see the notes after them.", "structure": {"cell": {"a": 6.041, "b": 12.413, "c": 3.929}, "sites": [["La", "4g", 0.3974, 0.3445, 0], ["Mo", "4g", 0.3111, 0.0534, 0], ["O", "2a", 0, 0, 0], ["O", "4g", 0.1461, 0.201, 0], ["O", "4g", 0.2295, 0.5437, 0], ["O", "4g", 0.3882, 0.8839, 0]], "relaxed_in": "r²SCAN+U (U = 2.7 eV on Mo)", "starting_structure": "a measured one from the Crystallography Open Database"}, "values": {"electronic_permittivity": 5.99, "refractive_index": 2.45, "principal_refractive_indices": [2.207, 2.552, 2.566], "birefringence": 0.36, "reflectance_below_the_gap": 0.176, "electronic_polarisability_Å3_per_formula_unit": 22.0, "electronic_permittivity_tensor": [[6.59, 0, 0], [0, 4.87, 0], [0, 0, 6.51]], "born_charges_e": [{"site": "La", "mean": 4.46, "tensor": [[4.58, -0.2, 0], [0.68, 4.69, 0], [0, 0, 4.1]]}, {"site": "Mo", "mean": 5.13, "tensor": [[5.61, 0.81, 0], [0.31, 3.05, 0], [0, 0, 6.72]]}, {"site": "O1", "mean": -3.41, "tensor": [[-6.42, -1.71, 0], [-0.11, -1.47, 0], [0, 0, -2.34]]}, {"site": "O2", "mean": -2.8, "tensor": [[-2.7, 0.21, 0], [-0.1, -3.64, 0], [0, 0, -2.08]]}, {"site": "O3", "mean": -3.04, "tensor": [[-1.91, 0.38, 0], [-0.06, -1.29, 0], [0, 0, -5.91]]}, {"site": "O4", "mean": -2.04, "tensor": [[-2.37, -0.79, 0], [-1.13, -2.08, 0], [0, 0, -1.66]]}]}, "ground_state": {"method": "r²SCAN+U", "program": "dft", "energy_above_hull_meV_per_atom": 67, "magnetic_order": "antiferromagnetic"}, "notes_on_the_results": {"notes": ["The field's k-mesh was a little too coarse. So HSE06's response is corrected by half of the change that PBEsol+U shows from that mesh to a converged one, since HSE06's electronic permittivity changed by about that share in our tests. Uncorrected, the mean electronic permittivity is 5.97.", "Where the gap without exact exchange is narrow or closed, as it is here, HSE06's electronic permittivity can be far off.", "The remaining notes are on the crystal's structure and ground state.", "The crystal lies 67 meV per atom above another structure of this formula, one built by analogy with a form of Sm₂Mo₂O₇, in space group I4_1/a.", "A U works against bonds between atoms of Mo or W, and favours moments in their place: in our tests with r²SCAN, it removed the pairs of MoO₂'s measured structure, and took the real La₂Mo₂O₇ from 9 to 67 meV per atom above the hull. This crystal has such bonds, so its energy above the hull is probably too high. Here such atoms have moments and lie near enough to bond, so those moments, the structure and any gap may be false."]}, "run_times": {"this_property": ["HSE06 single point, 2 runs (44 atoms, 18 k-points, spin-polarised): 80 to 92 min each on 16 vCPUs (Intel Xeon).", "HSE06 DFPT permittivity and Born charges with their ground state (44 atoms, 18 k-points, spin-polarised): 2.8 h on 32 vCPUs (AMD EPYC).", "PBEsol+U single point, 2 runs (44 atoms, 16 k-points, spin-polarised): 78 to 93 s each on 4 vCPUs (AMD EPYC).", "PBEsol+U single point (44 atoms, 72 k-points, spin-polarised): 50 s on 16 vCPUs (AMD EPYC).", "PBEsol+U search for the lowest filling of the orbitals (44 atoms, 4 k-points, spin-polarised, light settings): 3.8 min on 4 vCPUs (AMD EPYC).", "PBEsol+U single point with band energies, 3 runs (44 atoms, 72 k-points, spin-polarised): from 1.9 min (bands at 33 k-points) to 2.8 min (bands at 59 k-points) on 16 vCPUs (AMD EPYC), summing to 7.0 min.", "PBEsol+U DFPT permittivity and Born charges with their ground state (44 atoms, 18 k-points, spin-polarised): 13 min on 16 vCPUs (AMD EPYC).", "PBEsol+U DFPT permittivity and Born charges with their ground state (44 atoms, 48 k-points, 192-point k-mesh for the field's response in a reduced basis, spin-polarised): 14 min on 32 vCPUs (AMD EPYC).", "Together these used 148 vCPU-hours."]}}